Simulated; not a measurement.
{"formula": "La3Zn2Ga", "space_group": "P4/mmm", "property": "Bader charges", "method": {"name": "r²SCAN, with Bader's analysis of the density", "program": "our DFT code", "known_error": "In our tests on over 100 crystals, our DFT code's and VASP's mean charges of an element differed by 0.01 e in the median, and by about 0.3 e at most, in perchlorates, where our DFT code's match a calculation with all the electrons."}, "notes": ["Sites are numbered by element in the order of the structure's list, and are given only where an element's atoms differ by 0.05 e or more.", "A Bader charge is not an oxidation state: in a salt it's usually smaller, and in an alloy it also counts how the atoms share the space.", "Our own script averages the atoms' charges, and gives any maximum of the density on a bond between two like atoms of a non-metal or metalloid to those atoms.", "Electrons between the atoms, as in an electride, count as an atom's unless the density has a maximum there."], "caution": "The crystal's structure or ground state is in some doubt; see the notes after the results.", "values": {"mean_charges_e": {"La": 1.14, "Zn": -1.08, "Ga": -1.27}, "charges_of_unlike_sites_e": {"La1": 1.11, "La2": 1.16}, "mean_basin_volumes_Å3": {"La": 25.4, "Zn": 27.1, "Ga": 29.1}}, "structure": {"cell": {"a": 3.737, "c": 11.428}, "sites": [["La", "1a", 0, 0, 0], ["La", "2g", 0, 0, 0.334], ["Zn", "2h", 0.5, 0.5, 0.1632], ["Ga", "1d", 0.5, 0.5, 0.5]], "relaxed_in": "r²SCAN", "starting_structure": "a calculated one from the Alexandria database"}, "ground_state": {"method": "r²SCAN", "program": "our DFT code", "energy_above_hull_meV_per_atom": 32, "magnetic_order": "ferromagnetic", "kind_of_order_is_decided_in_this_method": false}, "notes_on_the_results": {"notes": ["The remaining notes are on the crystal's structure and ground state.", "The magnetic order is undecided, since a rougher run with opposed spins, which are slight within the atomic spheres, ended near or below parallel spins and wasn't followed up. DFT often gives a metal weak moments that the real one lacks, so this one's may not be real."]}, "run_times": {"this_property": ["Our DFT code, r²SCAN single point with Bader charges (6 atoms, 588 k-points, spin-polarised): 79 s on 4 vCPUs (Intel Xeon)."]}}